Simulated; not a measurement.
{"formula": "Ba2DyOsO6", "space_group": "Fm-3m", "property": "relaxed structure and formation energy", "method": {"name": "r²SCAN", "program": "our DFT code", "known_error": "On compounds of trivalent lanthanides with 4f in the core in our tests, it missed measured volumes by 1.5% and five formation enthalpies by 0.1 eV per atom on average. Its competing phases and elements may have used any of our builds. Put on one zero, their energies agreed within 0.13 meV per atom in nine of ten, but about one magnetic run in fifty ended in another state."}, "notes": ["A learned potential took the relaxation's first steps, and DFT finished it. No distortion of lower symmetry was looked for, except any that an order of spins or orbitals brings, so the crystal may be unstable against one.", "The values with spin–orbit coupling rest on a further run, with no atom moved and the spins started along c. All the others leave it out.", "The hull is built from a list of measured and predicted phases of these elements, in the same method. Most of those were relaxed by a learned potential and then loosely by DFT, which in a few left the potential's cell as it was.", "The formation energy is relative to bcc Ba, hcp Dy (taken without spin, though weak 5d moments would lower that metal by about 20 meV per atom in r²SCAN with 4f frozen), hcp Os and O₂ molecules.", "Our list of phases has no other structure of this formula, so none was compared.", "Dy is calculated as trivalent, with its 4f electrons held in the core, so their moment and levels are left out. Its PAW file is pslibrary's, regenerated with an added f projector that was set by agreement with VASP.", "Holding 4f in the core leaves false steps in formation energy from one lanthanide to the next. In our tests against measurement, and relative to La₂O₃, the sesquioxides in plain r²SCAN are bound too weakly by 0.4 eV for each Pr, 0.25 for Nd and 0.1 for Sm, and too strongly by up to 0.1 for Tb to Er and 0.2 for Tm. Gd's and Lu's, with 4f in the valence, are 0.15 and 0.2 too weak on that scale. The steps are smaller in alloys. The energy above the hull mostly cancels these steps. A frozen 4f shell overstates the lanthanides' contraction. In our r²SCAN tests against measured cells, insulators' volumes were typically 2% too large with Pr or Nd and 1 to 2% too small with Dy to Tm, against 0.5% too large with Y, La or Lu.", "Its gap is called direct or indirect in the zone of the magnetic cell, which is twice as large as the crystal's primitive cell and folds its bands.", "Its values with spin–orbit coupling are our DFT code's without it, plus the changes that VASP finds in r²SCAN, since our DFT code can't add it with our PAW files that hold 4f electrons in the core.", "The magnetic orders were compared without spin–orbit coupling, which is strong on Os, and can change which is lowest.", "r²SCAN can choose the wrong magnetic order, or give one to a crystal that really has none."], "caution": "Some of these results are doubtful; see the notes after them.", "structure": {"cell": {"a": 8.372}, "sites": [["Ba", "8c", 0.25, 0.25, 0.25], ["Dy", "4a", 0, 0, 0], ["Os", "4b", 0.5, 0.5, 0.5], ["O", "24e", 0.2653, 0, 0]], "relaxed_in": "r²SCAN", "before_relaxation": {"source": "a calculated one from the Open Quantum Materials Database", "space_group": "Fm-3m", "cell": {"a": 8.397}, "sites": [["Ba", "8c", 0.25, 0.25, 0.25], ["Dy", "4a", 0, 0, 0], ["Os", "4b", 0.5, 0.5, 0.5], ["O", "24e", 0.2643, 0, 0]]}}, "values": {"formation_energy_eV_per_atom": -2.787, "energy_above_hull_meV_per_atom": 0, "band_gap_eV": 0.71, "gap_is_direct": false, "least_direct_gap_eV": 0.98, "density_g_per_cm3": 8.19, "volume_Å3_per_atom": 14.67, "magnetic_order_without_4f_moments": "antiferromagnetic", "kind_of_order_is_decided_in_this_method": true, "net_moment_without_4f_moments_μB_per_formula_unit": 0.0, "formation_energy_with_spin_orbit_eV_per_atom": -2.779, "band_gap_with_spin_orbit_eV": 0.71, "dimensions_of_bonding": 3, "is_polar": false, "nearest_neighbours_Å": {"Os–O": 1.96, "Dy–O": 2.22, "Ba–O": 2.96}, "neighbours": {"Ba": "12 O at 2.96 Å [BaO₁₂ cuboctahedron]", "Dy": "6 O at 2.22 Å [DyO₆ octahedron]", "Os": "6 O at 1.96 Å [OsO₆ octahedron]", "O": "1 Os at 1.96 Å, 1 Dy at 2.22 Å and 4 Ba at 2.96 Å"}, "shortest_distances_of_other_pairs_Å": {"Ba–Dy": 3.63, "Ba–Os": 3.63}, "lowest_mixture_of_other_formulas": [{"formula": "Ba2OsO5", "space_group": "Pnma", "share_of_atoms": 0.4, "formation_energy_eV_per_atom": -2.258, "structure_is_by_analogy": true}, {"formula": "Ba5Os2O10", "space_group": "Cc", "share_of_atoms": 0.34, "formation_energy_eV_per_atom": -2.366, "structure_is_by_analogy": true}, {"formula": "Dy2O3", "space_group": "Ia-3", "share_of_atoms": 0.25, "formation_energy_eV_per_atom": -3.911, "structure_is_from": "the Materials Project"}, {"formula": "Os", "share_of_atoms": 0.01}], "energy_above_that_mixture_meV_per_atom": -101}, "notes_on_the_results": {"notes": ["Through its 12 O, Ba shares faces with 6 Ba, 4 Dy and 4 Os, and corners with 12 Ba. Through its 6 O, Dy shares faces with 8 Ba, and corners with 6 Os. Through its 6 O, Os shares faces with 8 Ba, and corners with 6 Dy.", "The relaxed crystal is itself among the listed phases, one built by analogy with a form of Ba₂YOsO₆.", "In VASP's r²SCAN, the gap with spin–orbit coupling is 0.76 eV, against 0.77 eV without it.", "Without a U, the gap in r²SCAN of a compound with moments on an open d shell can be several times too narrow."]}, "run_times": {"relaxation_and_ground_state": ["The learned potential PET-OMat, first guess at the structure, which DFT may not use (10 atoms): 12 s on 4 vCPUs (AMD EPYC).", "Our DFT code, r²SCAN single point, 10 runs: from 9 s (10 atoms, 5×5×5 k-mesh, light settings) to 23 s (10 atoms, 8×8×8 k-mesh, spin-polarised) on 4 vCPUs (Intel Xeon), summing to 2.4 min.", "Our DFT code, r²SCAN single point (20 atoms, 150 k-points, spin-polarised): 13 s on 16 vCPUs (Intel Xeon).", "Our DFT code, r²SCAN relaxation (10 atoms, 5×5×5 k-mesh, spin-polarised, 5 steps): 22 s on 4 vCPUs (Intel Xeon).", "Our DFT code, r²SCAN relaxation (20 atoms, 64 k-points, spin-polarised, 4 steps): 15 s on 16 vCPUs (Intel Xeon).", "Our DFT code, r²SCAN single point with band energies, 2 runs (20 atoms, 150 k-points, spin-polarised): 25 s (bands at 68 k-points) and 29 s (bands at 12 k-points) on 16 vCPUs (Intel Xeon)."]}}